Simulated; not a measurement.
{"formula": "ScZrNiIr", "space_group": "F-43m", "property": "orbital make-up of the electronic states", "method": {"name": "r²SCAN, with Löwdin's projections of the states", "program": "our DFT code", "known_error": "In our tests on 61 crystals, our DFT code and VASP agreed within 0.05 eV on a centre and 1 point on a share nine times in ten, but another choice of orbitals often changes a share by 10 to 60% of itself, and typically moves a centre by 0.1 eV, or by 0.3 for an early metal's d and 0.7 for a metal's p."}, "notes": ["Our DFT code projects the states on free atoms' orbitals, made orthogonal by Löwdin's method, and our own script averages over energy, so counts and shares are approximate.", "A shell's centre is the mean energy of the middle 80% of its filled states, over all its element's atoms, and its marks are the means around their 10% and 90% points. Its count includes its share of the bonds, so a formally empty shell has one too.", "Energies are from the Fermi level, and states are counted down to −12 eV, or −17 for Sc 3d and Zr 4d. A shell may have gaps between its marks, so its centre is a mean and needn't be a level. Weight in a distant band can pull a mark far out, and the centre too.", "Densities of states are of both spins, and are converged to about 5%, except beside narrow peaks and in dips. Those at the Fermi level are averaged over about 0.1 eV, so beside a steep edge they take in its tail.", "The rest of the states lies in shells that aren't named, such as most elements' outer s, or in no orbital, as between the atoms. Most metals' empty p shells aren't projected on, so their neighbours' counts and shares take in part of that weight.", "The d shell of Sc is wide enough to take in part of the neighbours' states, so its weight in the filled states and at the Fermi level can be too high.", "These states are calculated without spin–orbit coupling, which would split Ir 5d."], "caution": "The crystal's structure or ground state is in some doubt; see the notes after the results.", "structure": {"cell": {"a": 6.444}, "sites": [["Sc", "4a", 0, 0, 0], ["Zr", "4b", 0.5, 0.5, 0.5], ["Ni", "4c", 0.25, 0.25, 0.25], ["Ir", "4d", 0.75, 0.75, 0.75]], "relaxed_in": "r²SCAN", "starting_structure": "a calculated one from the Alexandria database"}, "values": {"filled_shells": {"Sc 3d": {"electrons_per_atom": 1.9, "centre_eV": -2.82, "lower_mark_eV": -4.7, "upper_mark_eV": -0.6}, "Zr 4d": {"electrons_per_atom": 3.1, "centre_eV": -3.0, "lower_mark_eV": -4.8, "upper_mark_eV": -0.6}, "Ni 3d": {"electrons_per_atom": 8.8, "centre_eV": -2.2, "lower_mark_eV": -3.4, "upper_mark_eV": -1.2}, "Ir 5d": {"electrons_per_atom": 8.0, "centre_eV": -3.5, "lower_mark_eV": -4.5, "upper_mark_eV": -2.0}}, "states_at_the_fermi_level_per_eV_per_atom": 0.7, "mean_states_per_eV_per_atom_in_ranges_from_the_fermi_level": {"−1.5 to 0 eV": 0.52, "−0.3 to 0 eV": 0.55, "0 to 0.3 eV": 0.73, "0 to 1.5 eV": 0.96}, "shares_at_the_fermi_level_percent": {"Zr 4d": 27, "Ni 3d": 26, "Sc 3d": 16, "Ir 5d": 14, "the rest": 17}, "states_at_the_fermi_level_per_eV_per_atom_of_its_element": {"Sc 3d": 0.44, "Zr 4d": 0.77, "Ni 3d": 0.72, "Ir 5d": 0.4}}, "ground_state": {"method": "r²SCAN", "program": "our DFT code", "energy_above_hull_meV_per_atom": 41, "magnetic_order": "antiferromagnetic"}, "notes_on_the_results": {"notes": ["Within 1.5 eV of the Fermi level the density of states, per eV and atom and averaged over about 0.1 eV, is highest (1.44) at +1.45 eV. Within 1.5 eV of the Fermi level it is lowest (0.43) at −1.10 eV.", "The remaining notes are on the crystal's structure and ground state.", "Only some starts reach its moments, and DFT often gives such a metal moments that the real one lacks, so this one's may not be real."]}, "run_times": {"this_property": ["Our DFT code, r²SCAN single point with density of states (8 atoms, 9×9×9 k-mesh, 17×17×17 k-mesh for the density of states, spin-polarised): 68 s on 16 vCPUs (AMD EPYC)."]}}